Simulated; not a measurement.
{"formula": "PbSnBr4", "space_group": "P2/m", "property": "band gap", "method": {"name": "HSE06, without phonons or spin–orbit coupling, but for the values that name the coupling", "program": "dft", "known_error": "In our tests on ten halides of Tl or Pb, HSE06 without spin–orbit coupling missed the measured gap by 0.3 eV on average, either way."}, "notes": ["HSE06's band edges were sought on its k-mesh, at points where the ground state's bands lie at or near their edges, and where its own levels pointed to a narrower gap. So a place that symmetry doesn't fix is usually taken from those bands, and is only rough.", "The change that spin–orbit coupling makes to the gap is from HSE06 made self-consistent with it.", "In our tests on five halides of Tl or Pb, HSE06's gap with the coupling was 0.4 to 1.0 eV narrower than the measured one.", "Coordinates of k are in the reciprocal axes of the conventional cell."], "structure": {"cell": {"a": 6.31, "b": 4.349, "c": 7.53, "beta": 90.01}, "sites": [["Pb", "1a", 0, 0, 0], ["Sn", "1f", 0, 0.5, 0.5], ["Br", "2m", 0.2637, 0, 0.3377], ["Br", "2n", 0.2672, 0.5, 0.8291]], "relaxed_in": "r²SCAN+rVV10", "starting_structure": "a calculated one from the Alexandria database"}, "values": {"band_gap_eV": 2.73, "gap_type": "indirect", "valence_top_at": "near k = (0.5, 0.33, 0)", "conduction_bottom_at": "zone-boundary point k = (0.5, 0, 0)", "least_direct_gap_eV": 2.92, "least_direct_gap_at": "zone-boundary point k = (0.5, 0, 0)", "band_gap_with_spin_orbit_eV": 2.44, "least_direct_gap_with_spin_orbit_eV": 2.61}, "ground_state": {"method": "r²SCAN+rVV10", "program": "dft", "energy_above_hull_meV_per_atom": 48, "band_gap_eV": 2.24, "band_gap_with_spin_orbit_eV": 1.96, "magnetic_order": "none"}, "run_times": {"this_property": ["HSE06 single point with band energies, 2 runs (6 atoms): 8 s (18 k-points, bands at 2 k-points) and 11 s (48 k-points, bands at 4 k-points) on 16 vCPUs (Intel Xeon).", "HSE06+SOC single point with band energies (6 atoms, 18 k-points, bands at 2 k-points): 26 s on 16 vCPUs (Intel Xeon).", "Together these used 12 vCPU-minutes."]}}